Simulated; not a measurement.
{"formula": "YCr2Si2", "space_group": "I4/mmm", "property": "optical response and colour of a metal", "method": {"name": "r²SCAN", "program": "dft", "known_error": "In our tests on 21 metals, its reflectance near 633 nm missed the measured one by 4 percentage points in the median, but by 19 to 28 in copper, TiN and AuAl₂, and in an earlier test by 38 in VN."}, "notes": ["The spectrum is that of independent particles, without local fields or spin–orbit coupling. The free electrons' damping isn't calculated, but taken as 0.1 eV. The transitions between bands are smeared by 0.1 eV, and their lifetimes, which would smooth peaks and dips, are left out.", "A reflectance is a flat surface's at normal incidence, and the colour is that of its mirror reflection in daylight. They and ε are means over polarisations. The film is free-standing and has that mean ε, and the sunlight is AM1.5G. The sphere is far smaller than the wavelength, and a value for a range is a mean over photon energy. The dip is the lowest clear local minimum from 390 to 750 nm, and its place is only rough.", "These are the figures of the magnetic order that is given, and can change much with that order. The plasma energy and colour can be far off if the moments are false.", "The lowest plasmon is taken as the first energy at which ε₁ rises through zero with an ε₂ under 2, or under 5 if that zero is sharp. The strongest peak of energy loss can lie far higher. Over 8 eV ε₁ often grazes zero, so the plasmon can be many eV wide, and another zero could have counted. Its energy hasn't been tested against measurement.", "The remaining notes are on the crystal's structure and ground state.", "r²SCAN can give a metal moments that are too large, or that the real one lacks, and can choose the wrong order.", "r²SCAN's large moments on Cr made several metals' volumes over 5% too large in our tests."], "structure": {"cell": {"a": 3.981, "c": 10.702}, "sites": [["Y", "2a", 0, 0, 0], ["Cr", "4d", 0, 0.5, 0.25], ["Si", "4e", 0, 0, 0.3886]], "relaxed_in": "r²SCAN", "starting_structure": "a calculated one from the Materials Project"}, "values": {"unscreened_plasma_energy_of_free_electrons_eV": 3.1, "least_unscreened_plasma_energy_over_polarisations_eV": 2.65, "polarisation_of_plasmon_and_onset": "across c", "lowest_plasmon_eV": 17.23, "interband_onset_eV": null, "reflectance_percent": {"450 nm": 41, "550 nm": 50, "633 nm": 54, "650 nm": 53}, "permittivity_at_633_nm": {"ε1": 12, "ε2": 28}, "dip_in_reflectance": {"wavelength_nm": 460, "reflectance_percent": 40}, "interband_ε2": {"0.5 eV": 8.8, "0.75 eV": 27, "1 eV": 24, "1.25 eV": 16, "1.5 eV": 12, "2 eV": 28, "3 eV": 18, "5 eV": 7.4}, "colour_CIELAB": {"L*": 77, "a*": 4, "b*": 9, "C*": 10}, "sunlight_absorbed_by_an_opaque_piece_percent": 51, "daylight_through_a_10_nm_film_percent": 24, "width_of_hyperbolic_range_eV": 0.0, "absorption_of_a_small_sphere_in_water_um2_per_um3": {"400 to 700 nm": 12, "700 to 1350 nm": 5.2}, "mean_interband_ε2_from_800_to_2500_nm": 19}, "ground_state": {"method": "r²SCAN", "program": "dft", "energy_above_hull_meV_per_atom": 0, "magnetic_order": "antiferromagnetic"}, "notes_on_the_results": {"notes": ["The free electrons' plasma energy is 3.10 eV (3.3 across c and 2.7 along c). The plasmon is given for light polarised across c, where the crystal conducts best. That polarisation's ε₁ first rises through zero at 0.50 eV, but with an ε₂ of 18 that is too damped to count as a plasmon. The lowest zero that is sharp, or has little loss, is the plasmon at 17.23 eV.", "Up to 8 eV, the mean ε₂ of the transitions between bands has local peaks of 26 at 0.8 eV, 28 at 2.0 eV and 18 at 3.0 eV. For light polarised across c, the ε₂ of the transitions between bands is already over 1 at 0.3 eV, the lowest energy that is looked at, so no onset is given. A clear window, in which it stays under 1 just above the plasmon, is looked for only where the plasmon lies under 5 eV.", "At 633 nm, depending on the polarisation, it reflects 53% across c and 57% along c, a contrast of 4 points.", "Between 0.5 and 5 eV, a small sphere of it in water absorbs with its most prominent peak at 2.60 eV, where its cross-section for each volume is 17 μm² per μm³ and ε is 2.6 + 11i for the polarisation that absorbs most. By 5 eV that cross-section has risen further, to 58. The sphere's plasmon needs ε₁ near −3.5 and a small ε₂.", "From 4.73 eV to 5.72 eV, ε₁ is negative for one polarisation and positive for another, and that is the widest of several such stretches. But to count as hyperbolic it has to be larger in size than ε₂ in both, and no such range is 0.05 eV wide. Within that stretch it comes nearest at 5.44 eV, where ε is 1.3 + 7.0i across c and −1.1 + 6.1i along c."]}, "run_times": {"this_property": ["r²SCAN single point with independent-particle optics (5 atoms, 972 k-points, 41 empty bands, spin-polarised): 7.4 min on 4 vCPUs (AMD EPYC)."]}}